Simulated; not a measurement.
{"material": "Sr(111) on Al-ended Ti₂AlC(0001) (211 MAX structure)", "family": "metal films on conducting carbides and nitrides", "design": {"metal": "Sr(111)", "substrate": "Ti2AlC(0001):Al"}, "interface": "Sr(111) on Al-ended Ti₂AlC(0001) (211 MAX structure)", "metal_structure": "fcc", "model": "A clean film on a clean face, at 0 K. It is strained to a common cell with at least six of its atoms to a layer, and never to a smaller one or a multiple of that, even where the two lattices match, so it usually meets the face at many different sites. The work of adhesion is the work to part them, or twice the metal's surface energy if that is less. The contact angle follows from it by the Young–Dupré equation.", "method": "r²SCAN+rVV10 with PAW at 450 eV, in the DFT code. The learned potential PET-MAD searched for the face's reconstruction and the film's placing, and DFT relaxed the lowest that it found, with the ceramic's lower half held and the film's outer layers rigid. There is no dipole correction. Each material's crystal and surface energy, and an insulator's band edges, were calculated once beforehand, and aren't among this design's timed runs.", "check_against_measurements": {"summary": "The work of adhesion was compared with published wetting, mostly read at second hand (Samsonov 1980, Xiao 1996, Nicholas 1998, Frage 2002, and others). Nearly all is of liquid drops, whose works were divided by 0.78, the median ratio of the liquids' measured tensions to the calculated surface energies. Only six pairs on these crystals were scored, too few for a verdict. Changes between Ag, Cu, Co and Ni on TiN were 0.89 J/m² off, against 1.68 for predicting none. The one change of substrate was 2.7 J/m² off, against a single doubtful angle for Co on ZrN, so the least change is supported only for a change of metal. On TiN and TiC, Ag, Cu, Co and Sn came out 0.5 to 1.2 J/m² too high. Pairs that reacted in the laboratory or were disputed were left out, though some are allowed here, such as Co on TiC. The angle was not scored, and the height is unchecked. Those six are all on the rock salt structure. Two that were found later, Cu on Mo₂C and Ag on Ti₂SnC, were missed by 0.1 and 0.2 J/m². The second was calculated to wet fully, so its value is just twice silver's surface energy. The other structures are unchecked, as are films of Sb, Bi and compounds.", "properties": {"work of adhesion": {"bar": "missed, with an error in a change of 1.30 J/m² where at most 0.45 was allowed, on 4 independent changes where 8 were needed", "least_change_taken_as_resolved": "1.5 J/m²"}}}, "known_limit": "The work to part is the strained film's, while the metal's surface energy is the unstrained one. The contact angle, the cap on the work of adhesion and any interface energy therefore mix the two, and may be biased where the strain changes the film's area by over 5%, as it does in this cell. The size of that bias wasn't calculated.", "warnings": ["This face's ending names its highest atoms, or an ionic crystal's highest cation, which needn't make up its whole outer plane."], "work_of_adhesion_J_per_m2": 0.86, "work_to_part_J_per_m2": 1.49, "work_to_part_before_sides_relax_J_per_m2": 1.72, "work_to_part_by_PET_MAD_J_per_m2": 1.43, "contact_angle_degrees": 0, "metal_surface_energy_J_per_m2": 0.43, "ceramic_surface_energy_mean_of_both_faces_J_per_m2": 2.33, "first_layer_above_highest_ceramic_atom_angstrom": 2.63, "first_layer_to_nearest_ceramic_atom": {"Sr–Al": {"least_angstrom": 3.2, "mean_angstrom": 3.26}, "Sr–Ti": {"least_angstrom": 5.08, "mean_angstrom": 5.2}, "Sr–C": {"least_angstrom": 5.93, "mean_angstrom": 6.32}}, "in_the_top_angstrom_of_a_cell_of_the_bare_face": "1 Al", "area_angstrom2": 104.7, "film_principal_strains": [-0.0311, -0.0311], "angle_as_laid_between_film_shortest_in_plane_bond_and_face_shortest_repeat_degrees": 5.2, "k_mesh": [3, 3, 1], "crystals": ["Ti₂AlC is indexed in P63/mmc, with a = 3.049 Å, c = 13.687 Å, as DFT relaxed it. It started from the Materials Project's entry mp-12990, which PET-MAD relaxed first."], "structure_relaxed_by_PET_MAD": {"cell_angstrom": [[-3.049, 10.563, 0.0], [-10.673, 2.641, 0.0], [0.0, 0.0, 35.919]], "elements": ["Al", "Al", "Al", "Al", "Al", "Al", "Al", "Al", "Al", "Al", "Al", "Al", "Al", "Ti", "Ti", "Ti", "Ti", "Ti", "Ti", "Ti", "Ti", "Ti", "Ti", "Ti", "Ti", "Ti", "C", "C", "C", "C", "C", "C", "C", "C", "C", "C", "C", "C", "C", "Ti", "Ti", "Ti", "Ti", "Ti", "Ti", "Ti", "Ti", "Ti", "Ti", "Ti", "Ti", "Ti", "Al", "Al", "Al", "Al", "Al", "Al", "Al", "Al", "Al", "Al", "Al", "Al", "Al", "Ti", "Ti", "Ti", "Ti", "Ti", "Ti", "Ti", "Ti", "Ti", "Ti", "Ti", "Ti", "Ti", "C", "C", "C", "C", "C", "C", "C", "C", "C", "C", "C", "C", "C", "Ti", "Ti", "Ti", "Ti", "Ti", "Ti", "Ti", "Ti", "Ti", "Ti", "Ti", "Ti", "Ti", "Sr", "Sr", "Sr", "Sr", "Sr", "Sr", "Sr", "Sr", "Sr", "Sr", "Sr", "Sr", "Sr", "Sr", "Sr", "Sr", "Sr", "Sr", "Sr", "Sr", "Sr", "Sr", "Sr", "Sr", "Sr", "Sr", "Sr", "Sr"], "positions_angstrom": [[-4.752, 6.202, 16.986], [-11.982, 8.782, 16.932], [-9.108, 8.718, 16.681], [-2.88, 3.642, 17.016], [-10.559, 6.274, 16.762], [-7.719, 6.219, 16.701], [-1.47, 0.9, 17.008], [-9.198, 3.744, 16.958], [-6.317, 3.607, 16.988], [-3.08, 8.76, 17.083], [-10.584, 11.318, 16.988], [-7.597, 11.181, 16.964], [-6.241, 8.668, 16.86], [-3.052, 7.03, 14.701], [-10.657, 9.674, 14.608], [-7.622, 9.659, 14.579], [-1.508, 4.414, 14.619], [-9.149, 7.044, 14.52], [-6.119, 7.032, 14.594], [-10.677, 4.422, 14.635], [-7.644, 4.411, 14.608], [-4.588, 4.403, 14.682], [-12.194, 12.329, 14.715], [-6.096, 1.747, 14.676], [-3.045, 1.758, 14.683], [-4.588, 9.675, 14.692], [-12.206, 10.568, 13.52], [-9.147, 10.567, 13.462], [-6.089, 10.565, 13.492], [-10.682, 7.928, 13.419], [-7.618, 7.919, 13.402], [-4.567, 7.92, 13.505], [-9.156, 5.271, 13.425], [-6.099, 5.27, 13.468], [-3.058, 5.284, 13.512], [-7.629, 2.629, 13.51], [-4.575, 2.638, 13.531], [-1.532, 2.64, 13.488], [-0.002, -0.008, 13.526], [-4.566, 6.157, 12.345], [-12.22, 8.814, 12.334], [-9.153, 8.815, 12.283], [-3.062, 3.519, 12.356], [-10.692, 6.151, 12.297], [-7.616, 6.145, 12.286], [-1.524, 0.874, 12.352], [-9.156, 3.495, 12.338], [-6.096, 3.504, 12.35], [-3.049, 8.802, 12.37], [-10.685, 11.45, 12.348], [-7.617, 11.456, 12.342], [-6.076, 8.808, 12.318], [-3.049, 7.042, 10.059], [-10.673, 9.683, 10.059], [-7.624, 9.683, 10.059], [-1.525, 4.401, 10.059], [-9.148, 7.042, 10.059], [-6.099, 7.042, 10.059], [-10.673, 4.401, 10.059], [-7.624, 4.401, 10.059], [-4.574, 4.401, 10.059], [-12.198, 12.324, 10.059], [-6.099, 1.761, 10.059], [-3.049, 1.761, 10.059], [-4.574, 9.683, 10.059], [-4.575, 6.161, 7.792], [-12.198, 8.802, 7.792], [-9.149, 8.802, 7.792], [-3.05, 3.52, 7.792], [-10.674, 6.161, 7.792], [-7.624, 6.161, 7.792], [-1.525, 0.88, 7.792], [-9.149, 3.52, 7.792], [-6.1, 3.52, 7.792], [-3.05, 8.802, 7.792], [-10.674, 11.443, 7.792], [-7.624, 11.443, 7.792], [-6.1, 8.802, 7.792], [-12.198, 10.563, 6.618], [-9.149, 10.563, 6.618], [-6.099, 10.563, 6.618], [-10.674, 7.922, 6.618], [-7.624, 7.922, 6.618], [-4.575, 7.922, 6.618], [-9.149, 5.281, 6.618], [-6.099, 5.281, 6.618], [-3.05, 5.281, 6.618], [-7.624, 2.641, 6.618], [-4.575, 2.641, 6.618], [-1.525, 2.641, 6.618], [-3.05, 10.563, 6.618], [-3.05, 7.042, 5.5], [-10.674, 9.683, 5.5], [-7.624, 9.683, 5.5], [-1.525, 4.401, 5.5], [-9.149, 7.042, 5.5], [-6.099, 7.042, 5.5], [-10.674, 4.401, 5.5], [-7.624, 4.401, 5.5], [-4.575, 4.401, 5.5], [-12.198, 12.324, 5.5], [-6.099, 1.761, 5.5], [-3.05, 1.761, 5.5], [-4.575, 9.683, 5.5], [-7.033, 5.817, 19.734], [-4.654, 2.501, 19.641], [-5.277, 9.648, 19.773], [-2.934, 6.264, 19.763], [-11.276, 5.474, 19.746], [-11.881, 12.656, 19.758], [-9.464, 9.333, 19.723], [-7.279, 8.268, 23.382], [-4.892, 4.879, 23.385], [-2.499, 1.49, 23.39], [-3.153, 8.658, 23.412], [-11.416, 7.909, 23.386], [-9.041, 4.507, 23.387], [-9.668, 11.679, 23.384], [-7.504, 10.669, 26.917], [-5.108, 7.274, 26.917], [-2.712, 3.878, 26.917], [-0.316, 0.483, 26.917], [-11.643, 10.292, 26.917], [-9.247, 6.896, 26.917], [-6.851, 3.501, 26.917], [-7.069, 5.89, 30.419], [-4.673, 2.495, 30.419], [-5.326, 9.663, 30.419], [-2.93, 6.268, 30.419], [-11.207, 5.513, 30.419], [-11.861, 12.681, 30.419], [-9.465, 9.286, 30.419]]}, "structure_relaxed_by_DFT": {"cell_angstrom": [[-3.049, 10.563, 0.0], [-10.673, 2.641, 0.0], [0.0, 0.0, 35.919]], "elements": ["Al", "Al", "Al", "Al", "Al", "Al", "Al", "Al", "Al", "Al", "Al", "Al", "Al", "Ti", "Ti", "Ti", "Ti", "Ti", "Ti", "Ti", "Ti", "Ti", "Ti", "Ti", "Ti", "Ti", "C", "C", "C", "C", "C", "C", "C", "C", "C", "C", "C", "C", "C", "Ti", "Ti", "Ti", "Ti", "Ti", "Ti", "Ti", "Ti", "Ti", "Ti", "Ti", "Ti", "Ti", "Al", "Al", "Al", "Al", "Al", "Al", "Al", "Al", "Al", "Al", "Al", "Al", "Al", "Ti", "Ti", "Ti", "Ti", "Ti", "Ti", "Ti", "Ti", "Ti", "Ti", "Ti", "Ti", "Ti", "C", "C", "C", "C", "C", "C", "C", "C", "C", "C", "C", "C", "C", "Ti", "Ti", "Ti", "Ti", "Ti", "Ti", "Ti", "Ti", "Ti", "Ti", "Ti", "Ti", "Ti", "Sr", "Sr", "Sr", "Sr", "Sr", "Sr", "Sr", "Sr", "Sr", "Sr", "Sr", "Sr", "Sr", "Sr", "Sr", "Sr", "Sr", "Sr", "Sr", "Sr", "Sr", "Sr", "Sr", "Sr", "Sr", "Sr", "Sr", "Sr"], "positions_angstrom": [[-4.787, 6.23, 16.998], [-11.944, 8.814, 16.911], [-9.089, 8.663, 16.665], [-2.699, 3.785, 17.05], [-10.522, 6.308, 16.722], [-7.735, 6.216, 16.668], [-1.441, 0.838, 17.023], [-9.26, 3.782, 16.939], [-6.54, 3.657, 17.036], [-3.113, 8.765, 17.1], [-10.612, 11.263, 17.011], [-7.584, 11.001, 17.006], [-6.207, 8.629, 16.827], [-3.053, 7.027, 14.71], [-10.649, 9.666, 14.597], [-7.629, 9.647, 14.562], [-1.491, 4.414, 14.596], [-9.141, 7.042, 14.479], [-6.119, 7.034, 14.573], [-10.678, 4.424, 14.622], [-7.648, 4.423, 14.59], [-4.587, 4.403, 14.705], [-12.192, 12.329, 14.729], [-6.097, 1.747, 14.7], [-3.043, 1.762, 14.706], [-4.588, 9.679, 14.69], [-12.205, 10.57, 13.532], [-9.145, 10.579, 13.47], [-6.09, 10.574, 13.506], [-10.68, 7.932, 13.4], [-7.611, 7.919, 13.381], [-4.561, 7.92, 13.507], [-9.16, 5.265, 13.407], [-6.089, 5.264, 13.472], [-3.061, 5.28, 13.525], [-7.624, 2.627, 13.527], [-4.574, 2.64, 13.565], [-1.541, 2.637, 13.492], [-0.002, -0.008, 13.532], [-4.561, 6.154, 12.353], [-12.227, 8.82, 12.339], [-9.151, 8.824, 12.276], [-3.069, 3.518, 12.37], [-10.697, 6.148, 12.291], [-7.608, 6.141, 12.279], [-1.526, 0.876, 12.36], [-9.154, 3.486, 12.343], [-6.089, 3.499, 12.366], [-3.044, 8.803, 12.382], [-10.682, 11.453, 12.361], [-7.614, 11.466, 12.36], [-6.068, 8.816, 12.32], [-3.049, 7.042, 10.059], [-10.673, 9.683, 10.059], [-7.624, 9.683, 10.059], [-1.525, 4.401, 10.059], [-9.148, 7.042, 10.059], [-6.099, 7.042, 10.059], [-10.673, 4.401, 10.059], [-7.624, 4.401, 10.059], [-4.574, 4.401, 10.059], [-12.198, 12.324, 10.059], [-6.099, 1.761, 10.059], [-3.049, 1.761, 10.059], [-4.574, 9.683, 10.059], [-4.575, 6.161, 7.792], [-12.198, 8.802, 7.792], [-9.149, 8.802, 7.792], [-3.05, 3.52, 7.792], [-10.674, 6.161, 7.792], [-7.624, 6.161, 7.792], [-1.525, 0.88, 7.792], [-9.149, 3.52, 7.792], [-6.1, 3.52, 7.792], [-3.05, 8.802, 7.792], [-10.674, 11.443, 7.792], [-7.624, 11.443, 7.792], [-6.1, 8.802, 7.792], [-12.198, 10.563, 6.618], [-9.149, 10.563, 6.618], [-6.099, 10.563, 6.618], [-10.674, 7.922, 6.618], [-7.624, 7.922, 6.618], [-4.575, 7.922, 6.618], [-9.149, 5.281, 6.618], [-6.099, 5.281, 6.618], [-3.05, 5.281, 6.618], [-7.624, 2.641, 6.618], [-4.575, 2.641, 6.618], [-1.525, 2.641, 6.618], [-3.05, 10.563, 6.618], [-3.05, 7.042, 5.5], [-10.674, 9.683, 5.5], [-7.624, 9.683, 5.5], [-1.525, 4.401, 5.5], [-9.149, 7.042, 5.5], [-6.099, 7.042, 5.5], [-10.674, 4.401, 5.5], [-7.624, 4.401, 5.5], [-4.575, 4.401, 5.5], [-12.198, 12.324, 5.5], [-6.099, 1.761, 5.5], [-3.05, 1.761, 5.5], [-4.575, 9.683, 5.5], [-7.067, 5.82, 19.771], [-4.634, 2.558, 19.496], [-5.3, 9.655, 19.8], [-2.914, 6.296, 19.773], [-11.281, 5.515, 19.755], [-11.863, 12.693, 19.781], [-9.423, 9.379, 19.762], [-7.281, 8.261, 23.369], [-4.882, 4.873, 23.344], [-2.512, 1.492, 23.351], [-3.141, 8.656, 23.388], [-11.407, 7.919, 23.366], [-9.052, 4.512, 23.373], [-9.665, 11.697, 23.342], [-7.504, 10.666, 26.902], [-5.108, 7.27, 26.902], [-2.712, 3.875, 26.902], [-0.316, 0.48, 26.902], [-11.642, 10.289, 26.902], [-9.247, 6.893, 26.902], [-6.851, 3.498, 26.902], [-7.068, 5.887, 30.404], [-4.672, 2.492, 30.404], [-5.326, 9.66, 30.404], [-2.93, 6.264, 30.404], [-11.207, 5.51, 30.404], [-11.86, 12.678, 30.404], [-9.464, 9.282, 30.404]]}, "work_of_adhesion_is_capped": "The calculated work to part is larger than the metal's own work of cohesion, so the work of adhesion is the latter. The work to part is the interface's, and a margin of under about 0.1 J/m² doesn't settle which would break first.", "notes_on_the_results": {"warnings": ["The ceramic's highest atom, from which the height is taken, is one Al that stands 0.24 Å higher than the top of the bare face. It needn't have risen alone."]}, "run_times": ["search of a film's placings with PET-MAD (132 atoms): 107 s on 16 vCPUs (AMD EPYC).", "r²SCAN+rVV10 relaxation of a slab, 5 runs (28 to 132 atoms): 72 to 766 s each on 16 vCPUs (AMD EPYC, Intel Xeon)."]}